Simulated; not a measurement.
{"formula": "Y5Ni2Te", "space_group": "I4/mcm", "property": "orbital make-up of the electronic states", "method": {"name": "r²SCAN, with Löwdin's projections of the states", "program": "our DFT code", "known_error": "In our tests on 61 crystals, our DFT code and VASP agreed within 0.05 eV on a centre and 1 point on a share nine times in ten, but another choice of orbitals often changes a share by 10 to 60% of itself, and typically moves a centre by 0.1 eV, or by 0.3 for an early metal's d and 0.7 for a metal's p."}, "notes": ["Our DFT code projects the states on free atoms' orbitals, made orthogonal by Löwdin's method, and our own script averages over energy, so counts and shares are approximate.", "A shell's centre is the mean energy of the middle 80% of its filled states, over all its element's atoms, and its marks are the means around their 10% and 90% points. Its count includes its share of the bonds, so a formally empty shell has one too.", "Energies are from the Fermi level, and states are counted down to −12 eV, or −17 for Y 4d, Te 5s and Te 5p. A shell may have gaps between its marks, so its centre is a mean and needn't be a level. Weight in a distant band can pull a mark far out, and the centre too.", "Densities of states are of both spins, and are converged to about 5%, except beside narrow peaks and in dips. Those at the Fermi level are averaged over about 0.1 eV, so beside a steep edge they take in its tail.", "The rest of the states lies in shells that aren't named, such as most elements' outer s, or in no orbital, as between the atoms. Most metals' empty p shells aren't projected on, so their neighbours' counts and shares take in part of that weight.", "The d shell of Y is wide enough to take in part of the neighbours' states, so its weight in the filled states and at the Fermi level can be too high.", "These states are calculated without spin–orbit coupling, which would split Te 5p."], "values": {"filled_shells": {"Y 4d": {"electrons_per_atom": 2.2, "centre_eV": -1.72, "lower_mark_eV": -4.3, "upper_mark_eV": -0.2}, "Ni 3d": {"electrons_per_atom": 8.8, "centre_eV": -1.93, "lower_mark_eV": -2.4, "upper_mark_eV": -1.3}, "Te 5s": {"electrons_per_atom": 1.6, "centre_eV": -12.67, "lower_mark_eV": -12.7, "upper_mark_eV": -11.4}, "Te 5p": {"electrons_per_atom": 4.4, "centre_eV": -4.56, "lower_mark_eV": -5.3, "upper_mark_eV": -2.6}}, "states_at_the_fermi_level_per_eV_per_atom": 0.77, "mean_states_per_eV_per_atom_in_ranges_from_the_fermi_level": {"−1.5 to 0 eV": 0.74, "−0.3 to 0 eV": 0.87, "0 to 0.3 eV": 0.89, "0 to 1.5 eV": 1.09}, "shares_at_the_fermi_level_percent": {"Y 4d": 67, "Ni 3d": 11, "Te 5p": 2, "the rest": 20}, "states_at_the_fermi_level_per_eV_per_atom_of_its_element": {"Y 4d": 0.83, "Ni 3d": 0.33, "Te 5s": 0.03, "Te 5p": 0.11}}, "structure": {"cell": {"a": 7.712, "c": 13.194}, "sites": [["Y", "4c", 0, 0, 0], ["Y", "16l", 0.1544, 0.6544, 0.1352], ["Ni", "8h", 0.3656, 0.8656, 0], ["Te", "4a", 0, 0, 0.25]], "relaxed_in": "r²SCAN", "starting_structure": "a calculated one from the Alexandria database"}, "ground_state": {"method": "r²SCAN", "program": "our DFT code", "energy_above_hull_meV_per_atom": 22, "magnetic_order": "none"}, "notes_on_the_results": {"notes": ["Within 1.5 eV of the Fermi level the density of states, per eV and atom and averaged over about 0.1 eV, is highest (1.65) at +1.20 eV. Within 1.5 eV of the Fermi level it is lowest (0.45) at −1.40 eV."]}, "run_times": {"this_property": ["Our DFT code, r²SCAN single point with density of states (16 atoms, 6×6×6 k-mesh, 10×10×10 k-mesh for the density of states): 73 s on 16 vCPUs (Intel Xeon)."]}}